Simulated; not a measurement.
{"material": "amorphous ScYO₃ on monolayer WSe₂", "family": "amorphous insulators on monolayer channels", "design": {"channel": "WSe2", "host": "Sc", "guest": "Y", "share": 0.5, "nitrogen": 0}, "what": "one periodic stack of amorphous ScYO₃ and monolayer WSe₂, with two interfaces", "formula": "Sc24W12Y24H8O76Se24", "method": "A stack is periodic, with one perfect trigonal prismatic sheet of 12 formula units between the two faces of a film of the insulator. The film was melted and quenched alone by the learned potential PET-MAD, with every mass set to 25 u, and four hydrogens on each face, which extra anions balance (two H₂O in an oxide). Restraints kept it within 21 Å, the anions apart, and each hydrogen on an anion near its face. That potential, with D3's dispersion, laid the sheet on the film and set the stack's height. Then r²SCAN+rVV10 relaxed its atoms for up to about eight steps at Γ, and r²SCAN at one other k-point lined up the sheet and the film's middle by the potentials at their atoms. The insulator's edges are medians over 6 cells of the glass alone, which PET-MAD quenched and r²SCAN relaxed. They are from PBE0 with 1/ε∞ of exact exchange, in one snapshot of PET-MAD's zero-point and 300 K vibrations. The sheet is cut from the 2H crystal, as r²SCAN+rVV10 relaxes that. Its edges are the free sheet's in HSE06, each moved as spin–orbit coupling moves r²SCAN's. The code is our DFT code, but for the crystal, the spin–orbit shifts and the glass's ε∞, which are VASP's.", "check_against_measurements": {"summary": "This method failed its check, against 20 barriers for holes by photoemission on MoS₂ and WS₂ of one or more layers. A change of insulator was 1.31 eV off (root mean square), where 0.5 was allowed and predicting no change gives 1.28. The values were 1.0 eV off, and the worst, one each of TiO₂ and ZnO, 2.5 eV. Three changes of channel on silica were 0.95 eV off, against 0.57. Six conduction edges by internal photoemission were from 0.4 eV too low to 1.4 eV too high. These figures are from before hydrogen was tethered to the anions in the melt. The channel's gap, which the barrier for electrons subtracts, is unchecked, as are the density, the permittivity and the bonds.", "properties": {}}, "caveats": ["The barriers rest on the dipoles of the film's faces, which the potential and the assumed amount of hydrogen set, and the standard errors leave that out. The potential feels no long-range field, and nothing keeps a film unpolarised. So a stack's barriers are for the film's middle, between faces whose own can differ by 2 eV. An insulator that is grown on a sheet may meet it quite differently, and its screening of the sheet's gap isn't included.", "A stack has a gap if r²SCAN gives it over 0.3 eV at its one k-point. The others are averaged in, and the mean is unsound if they are the majority.", "By our own rule, a cell is partly crystallised if its cations' strongest Bragg peak is over half a perfect crystal's. Glassy ones have 0.15 to 0.4 of it, and some lie between.", "The hybrid's gaps of these glasses can miss those of real films by about 2 eV either way. Silica's is 9.9 eV against a measured 8.9 (Afanas'ev and Stesmans, 2000).", "The quick quench leaves defects in some films, such as molecules of water, or silicon with under four anions."], "this_stack": {"electron_barrier_ev": 2.62, "hole_barrier_ev": 1.496, "r2scan_gap_at_one_k_point_ev": 2.096}, "mean_of_all_stacks": {"electron_barrier_ev": 2.62, "hole_barrier_ev": 1.496, "percent_with_a_gap": 100.0}, "partly_crystallised": false, "strongest_bragg_peak_of_the_cations": 0.229, "closest_pair_across_without_hydrogen": {"atoms": "Se–O", "angstrom": 2.88}, "hydrogens_on_no_anion": 0, "oxygens_with_two_or_more_hydrogens": 0, "quench_ps": 14.7, "structure_from_learned_potential": {"lattice_angstrom": [[11.424, 0.0, 0.0], [-5.712, 9.894, 0.0], [0.0, 0.0, 23.195]], "sites_fractional": [["W", 0.1861, 0.6819, 0.0676], ["Se", 0.8523, 0.3474, 0.995], ["Se", 0.8507, 0.3475, 0.1389], ["W", 0.3524, 0.0139, 0.0664], ["Se", 0.019, 0.6799, 0.9955], ["Se", 0.0178, 0.6812, 0.1379], ["W", 0.1824, 0.1783, 0.0675], ["Se", 0.8511, 0.8475, 0.9952], ["Se", 0.8525, 0.8516, 0.1367], ["W", 0.3528, 0.5149, 0.0694], ["Se", 0.0191, 0.1818, 0.9945], ["Se", 0.0169, 0.1792, 0.1389], ["W", 0.5196, 0.8491, 0.0676], ["Se", 0.1864, 0.5133, 0.9971], ["Se", 0.1831, 0.5137, 0.1393], ["W", 0.5193, 0.3458, 0.0681], ["Se", 0.1851, 0.0139, 0.9946], ["Se", 0.1849, 0.0125, 0.1379], ["W", 0.6848, 0.6814, 0.0675], ["Se", 0.3514, 0.3456, 0.9987], ["Se", 0.3507, 0.3451, 0.1393], ["W", 0.8514, 0.0167, 0.0661], ["Se", 0.5172, 0.6806, 0.9972], ["Se", 0.5206, 0.6832, 0.1401], ["W", 0.6851, 0.1803, 0.0667], ["Se", 0.3522, 0.8463, 0.995], ["Se", 0.353, 0.849, 0.1389], ["W", 0.8515, 0.5134, 0.0669], ["Se", 0.519, 0.1814, 0.9949], ["Se", 0.5184, 0.1783, 0.1385], ["W", 0.0187, 0.848, 0.0662], ["Se", 0.6838, 0.5134, 0.9958], ["Se", 0.6856, 0.514, 0.1389], ["W", 0.0169, 0.3455, 0.0676], ["Se", 0.6842, 0.0142, 0.9945], ["Se", 0.686, 0.0157, 0.1395], ["O", 0.0509, 0.5648, 0.4658], ["O", 0.8255, 0.6675, 0.5151], ["O", 0.758, 0.0417, 0.8012], ["Sc", 0.8859, 0.1764, 0.7476], ["O", 0.1762, 0.9697, 0.6974], ["Sc", 0.4031, 0.146, 0.7664], ["O", 0.551, 0.2901, 0.7078], ["O", 0.2683, 0.3369, 0.5362], ["O", 0.2836, 0.3317, 0.3356], ["Sc", 0.5588, 0.502, 0.828], ["O", 0.6143, 0.683, 0.3931], ["O", 0.3932, 0.4856, 0.8804], ["O", 0.6827, 0.0916, 0.4204], ["O", 0.1223, 0.157, 0.6307], ["O", 0.5906, 0.8489, 0.7282], ["O", 0.0503, 0.8983, 0.5881], ["Sc", 0.3591, 0.1887, 0.327], ["O", 0.4871, 0.7195, 0.6261], ["Y", 0.6853, 0.5567, 0.4369], ["Y", 0.1318, 0.4146, 0.5051], ["Sc", 0.1026, 0.3157, 0.3586], ["Y", 0.4347, 0.551, 0.3401], ["Sc", 0.5307, 0.2997, 0.5449], ["O", 0.3948, 0.8313, 0.4566], ["Y", 0.406, 0.6431, 0.7149], ["O", 0.9738, 0.765, 0.8546], ["O", 0.8517, 0.0494, 0.6747], ["Y", 0.8528, 0.1921, 0.6036], ["O", 0.0574, 0.3741, 0.6055], ["Y", 0.5713, 0.1474, 0.6487], ["Y", 0.2962, 0.9734, 0.443], ["Y", 0.754, 0.7908, 0.3169], ["O", 0.7768, 0.5727, 0.6949], ["O", 0.332, 0.7536, 0.7769], ["O", 0.1848, 0.5339, 0.6908], ["Sc", 0.0245, 0.0176, 0.401], ["O", 0.0852, 0.2078, 0.4535], ["O", 0.9316, 0.5348, 0.2811], ["Y", 0.9851, 0.9612, 0.6699], ["O", 0.1287, 0.5162, 0.3445], ["O", 0.443, 0.0719, 0.361], ["Y", 0.5304, 0.9619, 0.7936], ["O", 0.6, 0.4884, 0.6057], ["O", 0.7719, 0.2287, 0.6924], ["Sc", 0.1751, 0.3378, 0.6631], ["O", 0.9108, 0.8629, 0.7606], ["O", 0.7021, 0.309, 0.5751], ["O", 0.1272, 0.1256, 0.8432], ["O", 0.2437, 0.9961, 0.2798], ["Y", 0.5856, 0.8593, 0.4169], ["O", 0.9597, 0.8713, 0.3469], ["Sc", 0.1385, 0.5916, 0.6188], ["O", 0.4052, 0.3239, 0.7895], ["Sc", 0.7986, 0.6229, 0.6126], ["O", 0.2689, 0.6007, 0.5549], ["O", 0.5776, 0.7651, 0.5132], ["O", 0.7472, 0.3996, 0.4531], ["Y", 0.7924, 0.846, 0.5224], ["Sc", 0.6023, 0.2236, 0.4079], ["O", 0.6888, 0.686, 0.8717], ["O", 0.4044, 0.1393, 0.5954], ["O", 0.2372, 0.1125, 0.3971], ["O", 0.5753, 0.6073, 0.7576], ["O", 0.2797, 0.4885, 0.4283], ["O", 0.1998, 0.8002, 0.3742], ["O", 0.5228, 0.3677, 0.3777], ["Sc", 0.8768, 0.6662, 0.7694], ["O", 0.9028, 0.2928, 0.5152], ["Y", 0.795, 0.1444, 0.3282], ["Y", 0.7131, 0.8334, 0.799], ["O", 0.1613, 0.6136, 0.8709], ["O", 0.5933, 0.5903, 0.2817], ["Sc", 0.2401, 0.8422, 0.732], ["O", 0.9149, 0.346, 0.7913], ["Sc", 0.0439, 0.7717, 0.5233], ["Sc", 0.8612, 0.4398, 0.5227], ["Y", 0.4227, 0.8211, 0.5535], ["Sc", 0.5571, 0.4626, 0.6925], ["O", 0.0489, 0.6792, 0.7494], ["Y", 0.7255, 0.3313, 0.7687], ["Y", 0.0398, 0.7664, 0.3021], ["O", 0.9729, 0.1193, 0.3428], ["O", 0.6199, 0.0033, 0.6001], ["Y", 0.1001, 0.5267, 0.7777], ["Y", 0.9187, 0.4734, 0.382], ["O", 0.8192, 0.9466, 0.4378], ["Sc", 0.0877, 0.9519, 0.8168], ["O", 0.5336, 0.8108, 0.8538], ["Y", 0.1124, 0.1138, 0.5408], ["O", 0.281, 0.5071, 0.7948], ["Y", 0.6934, 0.465, 0.2914], ["O", 0.2021, 0.7298, 0.2568], ["O", 0.8996, 0.063, 0.5447], ["O", 0.4896, 0.2876, 0.2578], ["O", 0.4019, 0.7275, 0.3517], ["Sc", 0.0909, 0.5301, 0.262], ["Sc", 0.6643, 0.8813, 0.6492], ["O", 0.0962, 0.2604, 0.742], ["O", 0.8612, 0.7308, 0.2495], ["Sc", 0.3536, 0.6531, 0.8546], ["Y", 0.3377, 0.318, 0.4415], ["Sc", 0.247, 0.6593, 0.4115], ["Y", 0.3667, 0.8789, 0.3086], ["O", 0.8189, 0.5982, 0.3629], ["O", 0.9321, 0.2935, 0.3977], ["O", 0.4378, 0.0106, 0.7156], ["O", 0.7825, 0.7958, 0.6212], ["O", 0.0046, 0.3124, 0.27], ["O", 0.7252, 0.3003, 0.3359], ["O", 0.9683, 0.5972, 0.5847], ["Y", 0.4482, 0.5436, 0.5676], ["Sc", 0.244, 0.9566, 0.6166], ["O", 0.2478, 0.8727, 0.5341], ["Sc", 0.869, 0.1434, 0.4589], ["O", 0.7305, 0.5017, 0.812], ["O", 0.5583, 0.1662, 0.8118], ["O", 0.6656, 0.9281, 0.3199], ["O", 0.3794, 0.4534, 0.6641], ["O", 0.0713, 0.9328, 0.4749], ["O", 0.2594, 0.7945, 0.6426], ["O", 0.4542, 0.181, 0.474], ["O", 0.2654, 0.9668, 0.8047], ["Sc", 0.2293, 0.3077, 0.8101], ["O", 0.5165, 0.4483, 0.4969], ["H", 0.2388, 0.0074, 0.2388], ["H", 0.4521, 0.3186, 0.2282], ["H", 0.8214, 0.6939, 0.2128], ["H", 0.0181, 0.2545, 0.2439], ["H", 0.6438, 0.7125, 0.8997], ["H", 0.1276, 0.6747, 0.8792], ["H", 0.3981, 0.4641, 0.9202], ["H", 0.8975, 0.7383, 0.8801]]}, "structure_after_r2scan": {"lattice_angstrom": [[11.424, 0.0, 0.0], [-5.712, 9.894, 0.0], [0.0, 0.0, 23.195]], "sites_fractional": [["W", 0.1962, 0.6848, 0.0657], ["Se", 0.8643, 0.3517, 0.9926], ["Se", 0.8618, 0.3504, 0.137], ["W", 0.3636, 0.0179, 0.0644], ["Se", 0.0302, 0.6833, 0.9927], ["Se", 0.029, 0.6852, 0.137], ["W", 0.1935, 0.182, 0.0655], ["Se", 0.862, 0.8506, 0.9921], ["Se", 0.8643, 0.8562, 0.1347], ["W", 0.3637, 0.5179, 0.0676], ["Se", 0.0308, 0.1862, 0.992], ["Se", 0.0273, 0.1825, 0.1369], ["W", 0.53, 0.8523, 0.0653], ["Se", 0.1984, 0.5175, 0.9948], ["Se", 0.1946, 0.5177, 0.1385], ["W", 0.5307, 0.3492, 0.0666], ["Se", 0.1959, 0.0176, 0.9923], ["Se", 0.1953, 0.0156, 0.1362], ["W", 0.6967, 0.6847, 0.0656], ["Se", 0.3628, 0.3483, 0.9965], ["Se", 0.3613, 0.3483, 0.1379], ["W", 0.8625, 0.0197, 0.0632], ["Se", 0.5288, 0.6844, 0.9952], ["Se", 0.5318, 0.687, 0.1385], ["W", 0.6961, 0.1841, 0.0641], ["Se", 0.3624, 0.8499, 0.9927], ["Se", 0.3638, 0.8526, 0.1372], ["W", 0.8636, 0.5177, 0.065], ["Se", 0.5297, 0.1853, 0.9923], ["Se", 0.5302, 0.1812, 0.1372], ["W", 0.0292, 0.8503, 0.064], ["Se", 0.6953, 0.5167, 0.9937], ["Se", 0.6978, 0.5176, 0.1378], ["W", 0.0293, 0.3503, 0.0655], ["Se", 0.6945, 0.0175, 0.9915], ["Se", 0.6974, 0.0191, 0.1367], ["O", 0.0479, 0.5656, 0.4664], ["O", 0.822, 0.6661, 0.5152], ["O", 0.7546, 0.0405, 0.8008], ["Sc", 0.8828, 0.1747, 0.7467], ["O", 0.1684, 0.9622, 0.6967], ["Sc", 0.4024, 0.1467, 0.7703], ["O", 0.5475, 0.2892, 0.7103], ["O", 0.2658, 0.3359, 0.5363], ["O", 0.2845, 0.3333, 0.3361], ["Sc", 0.5546, 0.501, 0.8281], ["O", 0.6089, 0.6791, 0.3934], ["O", 0.398, 0.4974, 0.8822], ["O", 0.6809, 0.0899, 0.4211], ["O", 0.1186, 0.1543, 0.6303], ["O", 0.5863, 0.8466, 0.7285], ["O", 0.0447, 0.8943, 0.588], ["Sc", 0.3552, 0.1858, 0.3272], ["O", 0.4836, 0.7177, 0.6263], ["Y", 0.6825, 0.5555, 0.4376], ["Y", 0.1272, 0.4127, 0.506], ["Sc", 0.1038, 0.3211, 0.3603], ["Y", 0.4344, 0.5529, 0.3381], ["Sc", 0.5263, 0.2978, 0.5457], ["O", 0.3902, 0.8294, 0.4569], ["Y", 0.4024, 0.6409, 0.7149], ["O", 0.9699, 0.7629, 0.8562], ["O", 0.8472, 0.0488, 0.6743], ["Y", 0.8451, 0.1908, 0.6034], ["O", 0.0528, 0.3723, 0.6058], ["Y", 0.565, 0.1457, 0.6505], ["Y", 0.2927, 0.972, 0.4435], ["Y", 0.7556, 0.791, 0.3199], ["O", 0.7736, 0.573, 0.6952], ["O", 0.3286, 0.7511, 0.7779], ["O", 0.1808, 0.5299, 0.6916], ["Sc", 0.0244, 0.0196, 0.4019], ["O", 0.0819, 0.2065, 0.4544], ["O", 0.9247, 0.534, 0.2799], ["Y", 0.9808, 0.9596, 0.6697], ["O", 0.1231, 0.5171, 0.3446], ["O", 0.4397, 0.0706, 0.3613], ["Y", 0.529, 0.9611, 0.7945], ["O", 0.5976, 0.4867, 0.6056], ["O", 0.7663, 0.2269, 0.6929], ["Sc", 0.172, 0.336, 0.6624], ["O", 0.9072, 0.8616, 0.7611], ["O", 0.6976, 0.3059, 0.5759], ["O", 0.1193, 0.1226, 0.845], ["O", 0.2395, 0.9927, 0.2807], ["Y", 0.5818, 0.8571, 0.4176], ["O", 0.9607, 0.8708, 0.3494], ["Sc", 0.1337, 0.5887, 0.6197], ["O", 0.3993, 0.3211, 0.7929], ["Sc", 0.7964, 0.6231, 0.6126], ["O", 0.2649, 0.5984, 0.5558], ["O", 0.5751, 0.7655, 0.5133], ["O", 0.744, 0.3987, 0.4533], ["Y", 0.7897, 0.8453, 0.5225], ["Sc", 0.5989, 0.2208, 0.4089], ["O", 0.6884, 0.6854, 0.8715], ["O", 0.3994, 0.1381, 0.5963], ["O", 0.2361, 0.1135, 0.3977], ["O", 0.5706, 0.6053, 0.7575], ["O", 0.2701, 0.4839, 0.4275], ["O", 0.1963, 0.7984, 0.3745], ["O", 0.524, 0.3648, 0.3769], ["Sc", 0.8732, 0.6652, 0.7697], ["O", 0.8987, 0.2922, 0.5156], ["Y", 0.7951, 0.143, 0.33], ["Y", 0.7101, 0.8329, 0.7985], ["O", 0.1592, 0.6144, 0.8726], ["O", 0.5968, 0.5907, 0.2814], ["Sc", 0.2369, 0.842, 0.7326], ["O", 0.9141, 0.3446, 0.7905], ["Sc", 0.0407, 0.7686, 0.5227], ["Sc", 0.856, 0.4379, 0.5234], ["Y", 0.4191, 0.8193, 0.5544], ["Sc", 0.5552, 0.462, 0.6926], ["O", 0.0455, 0.6775, 0.7506], ["Y", 0.7237, 0.3294, 0.77], ["Y", 0.0355, 0.7645, 0.3028], ["O", 0.9755, 0.1229, 0.3429], ["O", 0.6133, 0.0018, 0.6015], ["Y", 0.098, 0.5264, 0.7783], ["Y", 0.9162, 0.4728, 0.3831], ["O", 0.8177, 0.9453, 0.4373], ["Sc", 0.0813, 0.9494, 0.818], ["O", 0.5326, 0.809, 0.8546], ["Y", 0.1097, 0.1118, 0.541], ["O", 0.2763, 0.5028, 0.7957], ["Y", 0.6855, 0.4559, 0.2953], ["O", 0.1997, 0.7264, 0.256], ["O", 0.8956, 0.0623, 0.5446], ["O", 0.4858, 0.2836, 0.257], ["O", 0.399, 0.7258, 0.3525], ["Sc", 0.0841, 0.5275, 0.2621], ["Sc", 0.6604, 0.8803, 0.6494], ["O", 0.0928, 0.2543, 0.7408], ["O", 0.8711, 0.7547, 0.2474], ["Sc", 0.3504, 0.6534, 0.854], ["Y", 0.3351, 0.3184, 0.4418], ["Sc", 0.2427, 0.6584, 0.4125], ["Y", 0.3621, 0.8758, 0.3095], ["O", 0.8166, 0.5993, 0.363], ["O", 0.9323, 0.2942, 0.3995], ["O", 0.4338, 0.0102, 0.7179], ["O", 0.7786, 0.7952, 0.621], ["O", 0.0039, 0.3131, 0.2699], ["O", 0.7249, 0.2986, 0.3375], ["O", 0.9647, 0.5957, 0.585], ["Y", 0.4452, 0.542, 0.5681], ["Sc", 0.2382, 0.9523, 0.6164], ["O", 0.2438, 0.8698, 0.5344], ["Sc", 0.8664, 0.1418, 0.4601], ["O", 0.7257, 0.4998, 0.8118], ["O", 0.5577, 0.1646, 0.8142], ["O", 0.6656, 0.9265, 0.3213], ["O", 0.3768, 0.4518, 0.6643], ["O", 0.0697, 0.9322, 0.4753], ["O", 0.2566, 0.7921, 0.6436], ["O", 0.451, 0.1803, 0.4743], ["O", 0.259, 0.9667, 0.805], ["Sc", 0.2207, 0.3025, 0.8096], ["O", 0.5134, 0.4477, 0.497], ["H", 0.2337, 0.0048, 0.2397], ["H", 0.4505, 0.3239, 0.2308], ["H", 0.8142, 0.6931, 0.2181], ["H", 0.0213, 0.2493, 0.25], ["H", 0.6375, 0.7135, 0.8955], ["H", 0.1236, 0.6748, 0.8777], ["H", 0.4126, 0.4897, 0.9225], ["H", 0.8896, 0.7329, 0.8796]]}, "definitions": "The barrier for holes is the channel's valence edge less the insulator's, and that for electrons is the insulator's conduction edge less the channel's. By our own rule, the glass's valence edge passes over one filled level for every 20 anions, which in oxides usually puts it 0.2 to 0.7 eV under the highest, and with nitrogen can put it further. Its conduction edge passes over up to as many empty levels that are spread over fewer than ten atoms.", "run_times": ["r²SCAN and HSE06 on the channel in our DFT code, 2 runs (3 to 12 atoms): 24 to 45 s each on 16 vCPUs (AMD EPYC, Intel Xeon).", "melt, quench and vibrations of the glass with PET-MAD, 6 runs (100 atoms): 1,968 to 2,043 s each on 4 vCPUs (AMD EPYC).", "r²SCAN relaxation of the glass in our DFT code, 6 runs (100 atoms): 74 to 296 s each on 16 vCPUs (AMD EPYC).", "levels of the glass in our DFT code, once with HSE06 and twice with dielectric-dependent PBE0, 6 runs (100 atoms): 212 to 437 s each on 16 vCPUs (AMD EPYC, Intel Xeon).", "melt and quench of the film with PET-MAD, 16 runs (132 atoms): 1,889 to 3,688 s each on 4 vCPUs (AMD EPYC).", "relaxation of the sheet on the film with PET-MAD and D3, 16 runs (168 atoms): 453 to 972 s each on 4 vCPUs (AMD EPYC).", "r²SCAN+rVV10 relaxation of the stack in our DFT code, 16 runs (168 atoms): 81 to 257 s each on 16 vCPUs (AMD EPYC, Intel Xeon)."]}